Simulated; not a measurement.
{"formula": "NiS", "space_group": "P4_2/mnm", "property": "plasma frequency and Fermi velocity", "method": {"name": "r²SCAN", "program": "The DFT code and BoltzTraP2 26.3.1", "known_error": "In our tests on 28 metals, its plasma frequencies missed the measured ones by 13% in the median and were mostly too high, most of all in the magnets Fe and FeSn, at 1.7 and 2.6 times the measured."}, "notes": ["BoltzTraP2 interpolated the bands from 2508 irreducible k-points. The sums over the Fermi surface are at 300 K, without spin–orbit coupling. The plasma frequency is Drude's, unscreened. All electrons are taken to have one mean free path λ, which isn't calculated. Correlations that make electrons heavier are left out."], "structure": {"cell": {"a": 6.102, "c": 3.434}, "sites": [["Ni", "4f", 0.1424, 0.1424, 0], ["S", "4g", 0.2062, 0.7938, 0]], "relaxed_in": "r²SCAN", "starting_structure": "a calculated one from the Alexandria database"}, "values": {"plasma_frequency_eV": 4.13, "rms_fermi_velocity_1e5_m_per_s": 3.97, "resistivity_times_mean_free_path_1e-16_ohm_m2": 12.3, "lowest_plasma_frequency_eV": 3.36, "highest_plasma_frequency_eV": 5.34, "resistivity_times_mean_free_path_along_best_axis_1e-16_ohm_m2": 7.31, "resistivity_times_mean_free_path_along_worst_axis_1e-16_ohm_m2": 18.7}, "ground_state": {"method": "r²SCAN", "program": "dft", "energy_above_hull_meV_per_atom": 26, "magnetic_order": "none"}, "notes_on_the_results": {"notes": ["The plasma frequency is 3.36 eV in the ab plane and 5.34 along c, with a root mean square of 4.13. On their own k-mesh, these sums have 0.66 states per eV and atom at the Fermi level.", "The resistivity times λ is 18.7 × 10⁻¹⁶ Ω m² in the ab plane and 7.31 along c, with a harmonic mean of 12.3.", "The remaining notes are on the crystal's structure and ground state.", "The crystal lies 26 meV per atom above another structure of this formula, a measured one (COD 9009240) in space group P6_3/mmc."]}, "run_times": {"this_property": ["r²SCAN single point with band energies, 2 runs (8 atoms, 350 k-points): 17 s (bands at 74 k-points) and 19 s (bands at 165 k-points) on 4 vCPUs (Intel Xeon).", "r²SCAN single point with band energies, 8 runs (8 atoms, 350 k-points): from 7 s (bands at 320 k-points) to 19 s (bands at 1,008 k-points) on 16 vCPUs, summing to 89 s.", "BoltzTraP2, band interpolation and Boltzmann transport, 5 runs (8 atoms, 6 bands): from 4 s (74 irreducible k-points) to 50 s (2,508 irreducible k-points) on 4 vCPUs (AMD EPYC), summing to 69 s.", "Together these used 31 vCPU-minutes."]}}